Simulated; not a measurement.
{"formula": "TaOBrCl2", "space_group": "C2/m", "property": "effective masses", "method": {"name": "r²SCAN+rVV10 without spin–orbit coupling or phonons, as the bare bands' conductivity masses, averaged over each edge's carriers at 300 K", "program": "The DFT code and BoltzTraP2 26.3.1", "known_error": "We have no test on bands as narrow as its holes', whose masses depend strongly on the functional, and whose real carriers often hop as small polarons, while in our tests the electrons' masses of 12 semiconductors were 8% off HSE06's."}, "notes": ["A carrier's mass is the harmonic mean over directions.", "The distance to the next band is the least at one k-point, among the states within 0.1 eV of the edge.", "Spin–orbit coupling on its heavy atoms can change the masses markedly.", "Coordinates of k are in the reciprocal axes of the conventional cell.", "The remaining notes are on the crystal's structure and ground state.", "The gap of a halide in r²SCAN+rVV10 is typically 25 to 35% too narrow, by our tests."], "caution": "Some of these results are doubtful; see the notes after them.", "values": {"electron_mass_mₑ": 1.9, "electron_masses_by_direction_mₑ": {"along b": 0.8, "at 15° from [101]": 4.6, "at 5° from [10−1]": 12}, "electron_density_of_states_mass_mₑ": 3.2, "effective_density_of_conduction_states_at_300_K_per_cm3": 1.5e+20, "conduction_bottom_at": "Γ", "distance_to_the_next_conduction_band_eV": 0.0, "hole_mass_mₑ": 6.9, "hole_masses_by_direction_mₑ": {"along b": 3.0, "at 2° from a": 16, "at 2° from the normal to the ab plane": 24}, "hole_density_of_states_mass_mₑ": 10, "effective_density_of_valence_states_at_300_K_per_cm3": 8.3e+20, "valence_top_at": "Γ", "distance_to_the_next_valence_band_eV": 0.0}, "structure": {"cell": {"a": 12.993, "b": 3.799, "c": 11.258, "beta": 121.16}, "sites": [["Ta", "4i", 0.127, 0, 0.1947], ["O", "4i", 0.3869, 0, 0.8275], ["Br", "4i", 0.3438, 0, 0.3011], ["Cl", "4i", 0.1022, 0, 0.9549], ["Cl", "4i", 0.1135, 0, 0.3884]], "relaxed_in": "r²SCAN+rVV10", "starting_structure": "a calculated one from the Open Quantum Materials Database"}, "ground_state": {"method": "r²SCAN+rVV10", "program": "dft", "energy_above_hull_meV_per_atom": 0, "magnetic_order": "none"}, "notes_on_the_results": {"notes": ["With spin–orbit coupling the conduction bottom is at a point near k = (0.17, 0, −0.08), so the electrons' masses may differ from these.", "With spin–orbit coupling the valence top is at a point near k = (0.17, 0, 0), so the holes' masses may differ from these."]}, "run_times": {"this_property": ["r²SCAN+rVV10 single point with band energies, 5 runs (10 atoms, 36 k-points): from 5 s (bands at 64 k-points) to 30 s (bands at 259 k-points) on 16 vCPUs, summing to 60 s.", "r²SCAN+rVV10 single point with band energies (10 atoms, 36 k-points, bands at 28 k-points): 13 s on 4 vCPUs (Intel Xeon).", "BoltzTraP2, band interpolation and Boltzmann transport (10 atoms, 8 bands, 609 irreducible k-points): 26 s on 4 vCPUs (Intel Xeon).", "Together these used 19 vCPU-minutes."]}}